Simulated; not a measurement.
{"formula": "Li2AgPuCl6", "space_group": "R3", "property": "refractive index and optical absorption", "method": {"name": "r²SCAN by independent particles, moved to HSE06's gap, without excitons, local fields, phonons or spin–orbit coupling", "program": "dft", "known_error": "We have no test on magnets, and in our tests on 54 other crystals with direct gaps over 1.2 eV, it missed the refractive index measured below the gap by 3% on average."}, "notes": ["Spin–orbit coupling, which is left out, splits a partly filled f shell, and may change the gap and this spectrum markedly.", "The onsets share the error of HSE06's gap. We have no test on such magnets, and in our tests on four magnetic dioxides of actinides HSE06 missed the measured gap by 0.3 eV on average.", "Coordinates of k are in the reciprocal axes of the conventional cell.", "The remaining notes are on the crystal's structure and ground state.", "A partly filled 5f shell has several states in r²SCAN, and a calculation can end in one that is up to 0.1 eV per atom above the lowest, with another gap and another ranking of the magnetic orders.", "r²SCAN puts the filled 5f levels of plutonium too high and the empty ones too low, so the real gap may be much wider than r²SCAN's, as it was by 1.5 to 2 eV in our tests of three dioxides.", "With spin–orbit coupling a gap in r²SCAN is usually too narrow, so it needn't be nearer the real one than the gap without.", "r²SCAN can choose the wrong magnetic order, or give one to a crystal that really has none."], "caution": "Some of these results are doubtful; see the notes after them.", "structure": {"cell": {"a": 6.676, "c": 18.097}, "sites": [["Li", "3a", 0, 0, 0], ["Li", "3a", 0, 0, 0.4919], ["Ag", "3a", 0, 0, 0.2057], ["Pu", "3a", 0, 0, 0.693], ["Cl", "9b", 0.0078, 0.6331, 0.26], ["Cl", "9b", 0.011, 0.3703, 0.76]], "relaxed_in": "r²SCAN", "starting_structure": "a calculated one from the Alexandria database"}, "values": {"refractive_index_at_long_wavelengths": 1.74, "electronic_permittivity": 3.03, "refractive_index_at_589_nm": 1.76, "refractive_index_at_589_nm_by_polarisation": {"across c": 1.77, "along c": 1.76}, "birefringence_at_long_wavelengths": 0.018, "birefringence_at_589_nm": 0.019, "abbe_number": 47, "onset_of_direct_absorption_at_1_per_μm_eV": 4.55, "onset_above_band_gap_eV": 0.92, "onset_of_direct_absorption_at_10_per_μm_eV": 6.2, "direct_absorption_at_589_nm_per_μm": 0, "efficiency_of_an_ideal_solar_cell_0.5_μm_thick_by_direct_absorption_percent": 0.2}, "ground_state": {"method": "r²SCAN", "program": "dft", "energy_above_hull_meV_per_atom": 32, "magnetic_order": "ferromagnetic", "kind_of_order_is_decided_in_this_method": false}, "notes_on_the_results": {"notes": ["Every transition is moved up by 2.52 eV, which makes the least direct gap 3.65 eV, as in HSE06. The band gap in HSE06 is 3.62 eV, and without phonons nothing is absorbed between the two.", "The transition across r²SCAN's least direct gap, at the zone-boundary point k = (0, 0.5, 1), is forbidden or nearly so: its Kane energy 2|p|²/m is under 0.01 eV. No transition at that point up to 3.0 eV higher has a mean Kane energy of 1 eV.", "Direct absorption that is under 1 per μm, but can still matter in a thick piece, begins at the least direct gap of 3.65 eV.", "Some polarisation reaches 1 per μm at 3.67 eV, but from 3.99 to 4.52 eV none does, and only at 5.00 eV do they all. By axis, it is first reached at 4.56 eV across c and 3.95 eV along c. In between, the strongest absorption falls back to 0.00 per μm, at 4.77 eV.", "Up to 11 eV, the mean ε₂, smoothed by 0.1 eV, has peaks of 0.36 at 5.1 eV, 1.5 at 6.6 eV, 1.1 at 7.6 eV and 3.4 at 10.1 eV.", "The shift exceeds the gap that it corrects, so the strength of the absorption near the edge is uncertain. Where that absorption is strong, the index is uncertain too, even at long wavelengths. In a magnet one shift for all transitions is crude, and those within an ion's own shell, which colour many such crystals, are missing. Its magnetic order, with its orbitals, has less symmetry than the given structure, and so adds to any difference between polarisations. Domains, or warmth, would average that part out. With Pu, spin–orbit coupling could lower the edge by anything from almost nothing to about 1.2 eV, and no value from this spectrum is corrected for that. If p, d or f levels of Pu form a band edge, spin–orbit coupling mixes them, which can brighten a weak or forbidden transition, though not one that parity forbids, and can shrink the spread between polarisations. r²SCAN misplaces the f levels of Pu, so the transitions from or to them are unreliable.", "The order of its spins splits polarisations that the given structure makes alike, so the spread of the onsets is unsure, and the birefringence may owe something to that order.", "A weaker band lies below the main absorption, and the onset at 1 per μm may be either's.", "The remaining notes are on the crystal's structure and ground state.", "The ground state's moments on plutonium are the spins alone, without the orbital moments that spin–orbit coupling brings. The real moments on plutonium, and their order, may be quite different, or they may vanish.", "The magnetic order is undecided, since the lowest states are too close to rank with confidence.", "A distortion to a lower symmetry strains the crystal by up to 0.3% and shifts atoms by up to 0.05 Å, which is averaged out in the structure that is given."]}, "run_times": {"this_property": ["HSE06 single point with band energies, 2 runs (10 atoms, 3×3×3 k-mesh, bands at 9 k-points, spin-polarised): 4.7 to 9.1 min each on 16 vCPUs (Intel Xeon).", "PBEsol+U single point, 2 runs (10 atoms, 12 k-points, spin-polarised): 15 to 89 s each on 4 vCPUs (Intel Xeon).", "PBEsol+U search for the lowest filling of the orbitals (10 atoms, 12 k-points, spin-polarised, light settings): 2.3 min on 4 vCPUs (Intel Xeon).", "r²SCAN single point with independent-particle optics, 2 runs (10 atoms, 210 k-points, spin-polarised): 7.0 min (1 k-point for the optics, 28 empty bands) and 23 min (56 empty bands, k·p interpolation between the k-points) on 16 vCPUs (Intel Xeon).", "Together these used 12 vCPU-hours."]}}